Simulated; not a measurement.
{"formula": "Rb4La3YS8", "space_group": "R-3m", "property": "effective masses", "method": {"name": "r²SCAN+rVV10 without spin–orbit coupling or phonons, as the bare bands' conductivity masses, averaged over each edge's carriers at 300 K", "program": "The DFT code and BoltzTraP2 26.3.1", "known_error": "In our tests against HSE06 with spin–orbit coupling, r²SCAN's mean masses were 8% off for the electrons of 12 semiconductors and 13% off for the holes of nine, which were mostly too light."}, "notes": ["A carrier's mass is the harmonic mean over directions.", "The distance to the next band is the least at one k-point, among the states within 0.1 eV of the edge.", "Spin–orbit coupling splits a degenerate valence top, and can make the holes' density-of-states mass lighter.", "The calculated cell is nearly 4 copies of a smaller one. That folds the bands, so the next band can be the same one, brought from another wavevector.", "The remaining notes are on the crystal's structure and ground state.", "The gap in r²SCAN+rVV10 is typically 20 to 30% too narrow, by our tests."], "structure": {"cell": {"a": 8.466, "c": 22.824}, "sites": [["Rb", "3a", 0, 0, 0], ["Rb", "9e", 0.5, 0, 0], ["La", "9d", 0.5, 0, 0.5], ["Y", "3b", 0, 0, 0.5], ["S", "6c", 0, 0, 0.2342], ["S", "18h", 0.1611, 0.8389, 0.566]], "relaxed_in": "r²SCAN+rVV10", "starting_structure": "a calculated one from the Alexandria database"}, "values": {"electron_mass_mₑ": 0.73, "electron_masses_by_direction_mₑ": {"in the ab plane": 0.7, "along c": 0.83}, "electron_density_of_states_mass_mₑ": 0.79, "effective_density_of_conduction_states_at_300_K_per_cm3": 1.8e+19, "distance_to_the_next_conduction_band_eV": 0.05, "hole_mass_mₑ": 1.3, "hole_masses_by_direction_mₑ": {"in the ab plane": 1.0, "along c": 4.2}, "hole_density_of_states_mass_mₑ": 2.5, "effective_density_of_valence_states_at_300_K_per_cm3": 9.9e+19, "distance_to_the_next_valence_band_eV": 0.0}, "ground_state": {"method": "r²SCAN+rVV10", "program": "dft", "energy_above_hull_meV_per_atom": 8, "magnetic_order": "none"}, "notes_on_the_results": {"notes": ["Two bands meet at the valence top, to within 5 meV."]}, "run_times": {"this_property": ["r²SCAN+rVV10 single point with band energies, 6 runs (16 atoms, 25 k-points): from 5 s (bands at 19 k-points) to 50 s (bands at 320 k-points) on 16 vCPUs, summing to 2.0 min.", "BoltzTraP2, band interpolation and Boltzmann transport (16 atoms, 12 bands, 412 irreducible k-points): 9 s on 4 vCPUs (AMD EPYC).", "Together these used 33 vCPU-minutes."]}}